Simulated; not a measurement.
{"formula": "BaRh2Bi2", "space_group": "P2_1/m", "property": "optical response and colour of a metal", "method": {"name": "r²SCAN+rVV10", "program": "dft", "known_error": "In our tests on 21 metals, its reflectance near 633 nm missed the measured one by 4 percentage points in the median, but by 19 to 28 in copper, TiN and AuAl₂, and in an earlier test by 38 in VN."}, "notes": ["The spectrum is that of independent particles, without local fields or spin–orbit coupling. The free electrons' damping isn't calculated, but taken as 0.1 eV. The transitions between bands are smeared by 0.1 eV, and their lifetimes, which would smooth peaks and dips, are left out.", "A reflectance is a flat surface's at normal incidence, and the colour is that of its mirror reflection in daylight. They and ε are means over polarisations. The film is free-standing and has that mean ε, and the sunlight is AM1.5G. The sphere is far smaller than the wavelength, and a value for a range is a mean over photon energy. The dip is the lowest clear local minimum from 390 to 750 nm, and its place is only rough.", "The lowest plasmon is taken as the first energy at which ε₁ rises through zero with an ε₂ under 2, or under 5 if that zero is sharp. The strongest peak of energy loss can lie far higher. Over 8 eV ε₁ often grazes zero, so the plasmon can be many eV wide, and another zero could have counted. Its energy hasn't been tested against measurement."], "caution": "The crystal's structure or ground state is in some doubt; see the notes after the results.", "structure": {"cell": {"a": 4.892, "b": 4.807, "c": 10.51, "beta": 91.98}, "sites": [["Ba", "2e", 0.2371, 0.25, 0.2447], ["Rh", "2e", 0.2621, 0.25, 0.6244], ["Rh", "2e", 0.8129, 0.25, 0.0056], ["Bi", "2e", 0.2916, 0.25, 0.8842], ["Bi", "2e", 0.7528, 0.25, 0.5016]], "relaxed_in": "r²SCAN+rVV10", "starting_structure": "a calculated one from the Alexandria database"}, "values": {"unscreened_plasma_energy_of_free_electrons_eV": 3.43, "least_unscreened_plasma_energy_over_polarisations_eV": 2.08, "polarisation_of_plasmon_and_onset": "in the direction in which the crystal conducts best", "lowest_plasmon_eV": 10.89, "interband_onset_eV": null, "reflectance_percent": {"450 nm": 36, "550 nm": 49, "633 nm": 54, "650 nm": 55}, "permittivity_at_633_nm": {"ε1": -4.2, "ε2": 13}, "dip_in_reflectance": {"wavelength_nm": 390, "reflectance_percent": 30}, "interband_ε2": {"0.5 eV": 61, "0.75 eV": 47, "1 eV": 33, "1.25 eV": 26, "1.5 eV": 19, "2 eV": 12, "3 eV": 6.7, "5 eV": 8.4}, "plasmonic_quality_−ε1/ε2_at_633_nm": 0.33, "colour_CIELAB": {"L*": 75, "a*": 1, "b*": 14, "C*": 14}, "sunlight_absorbed_by_an_opaque_piece_percent": 44, "daylight_through_a_10_nm_film_percent": 40, "width_of_hyperbolic_range_eV": 0.0, "absorption_of_a_small_sphere_in_water_um2_per_um3": {"400 to 700 nm": 26, "700 to 1350 nm": 6.4}, "mean_interband_ε2_from_800_to_2500_nm": 36}, "ground_state": {"method": "r²SCAN+rVV10", "program": "dft", "energy_above_hull_meV_per_atom": 16, "magnetic_order": "none"}, "notes_on_the_results": {"notes": ["The free electrons' plasma energy is 3.43 eV (4.3 along b, 3.6 along a and 2.1 along c). The plasmon is given for light polarised in the direction in which the crystal conducts best. That polarisation's ε₁ first rises through zero at 2.50 eV, but with an ε₂ of 7.8 that is too damped to count as a plasmon. The lowest zero that is sharp, or has little loss, is the plasmon at 10.89 eV.", "Up to 8 eV, the mean ε₂ of the transitions between bands has local peaks of 9.2 at 4.4 eV and 7.3 at 6.6 eV. For light polarised in the direction in which the crystal conducts best, the ε₂ of the transitions between bands is already over 1 at 0.3 eV, the lowest energy that is looked at, so no onset is given. A clear window, in which it stays under 1 just above the plasmon, is looked for only where the plasmon lies under 5 eV.", "At 633 nm, depending on the polarisation, the reflectance runs from 51 to 57%, a contrast of 6 points.", "The absorption of a small sphere of it in water has no strong, clear peak between 0.5 and 5 eV, but rises to 55 μm² per μm³ by 5 eV. The sphere's plasmon needs ε₁ near −3.5 and a small ε₂.", "From 0.3 eV, the lowest energy that is looked at, to 1.04 eV, ε₁ is negative for one polarisation and positive for another, and that is the widest of several such stretches. But to count as hyperbolic it has to be larger in size than ε₂ in both, and no such range is 0.05 eV wide. Within that stretch it comes nearest at 0.60 eV, where ε is −41 + 70i along b and 16 + 54i perpendicular to the ab plane.", "The remaining notes are on the crystal's structure and ground state.", "Learned potentials relaxed some other structures of this formula and put them higher, and DFT didn't calculate them, so one may still be lower."]}, "run_times": {"this_property": ["r²SCAN+rVV10 single point with independent-particle optics (10 atoms, 252 k-points, 126-point k-mesh for the optics, 176 bands, k·p interpolation between the k-points): 53 s on 16 vCPUs (AMD EPYC)."]}}